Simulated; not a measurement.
{"formula": "GeSb2Te4", "space_group": "R3m", "property": "Mössbauer parameters", "of": {"nucleus": "121Sb"}, "method": {"name": "r²SCAN+rVV10", "program": "dft", "known_error": "These runs use's own PAW data, which differ from the ground state's."}, "notes": ["The parameters are for atoms at rest. Velocities are for the γ ray of 37.13 keV. The coupling is eQVzz, for the ground level's tabulated quadrupole moment Q of −543 mb (Stone, IAEA, INDC(NDS)-0833, 2021). A site's number counts its element's sites in the structure's order.", "Spin–orbit coupling is left out, which can move the gradients at and beside Sb and Te. In our tests it moved some heavy elements' by next to nothing, and Bi's in Bi₂Se₃ by over half.", "The remaining notes are on the crystal's structure and ground state.", "Without spin–orbit coupling, a narrow gap in r²SCAN+rVV10 of a compound of Sb, Te, Hg or Tl can be too wide as well as too narrow.", "With spin–orbit coupling a gap in r²SCAN+rVV10 is usually too narrow, so it needn't be nearer the real one than the gap without."], "caution": "The crystal's structure or ground state is in some doubt; see the notes after the results.", "structure": {"cell": {"a": 4.223, "c": 42.779}, "sites": [["Ge", "3a", 0, 0, 0], ["Sb", "3a", 0, 0, 0.2422], ["Sb", "3a", 0, 0, 0.4816], ["Te", "3a", 0, 0, 0.1081], ["Te", "3a", 0, 0, 0.3663], ["Te", "3a", 0, 0, 0.6164], ["Te", "3a", 0, 0, 0.8624]], "relaxed_in": "r²SCAN+rVV10", "starting_structure": "a calculated one from the Materials Project"}, "values": {"sites": {"Sb1": {"isomer_shift_mm_per_s": -6.01, "quadrupole_coupling_mm_per_s": -1.2, "Vzz_1e21_V_per_m2": 2.73, "asymmetry": 0, "Vzz_axis": "along c"}, "Sb2": {"isomer_shift_mm_per_s": -5.93, "quadrupole_coupling_mm_per_s": -0.12, "Vzz_1e21_V_per_m2": 0.28, "asymmetry": 0, "Vzz_axis": "along c"}}, "mean_isomer_shift_mm_per_s": -5.97}, "ground_state": {"method": "r²SCAN+rVV10", "program": "dft", "energy_above_hull_meV_per_atom": 17, "magnetic_order": "none"}, "notes_on_the_results": {"notes": ["By Löwdin's projections in the DFT code, Sb1's valence shell holds 1.92 s and 2.80 p electrons, of which the p orbital along the axis of Vzz holds 0.92 electrons, and the two across it 0.94 each on average; Sb2's valence shell holds 1.92 s and 2.78 p electrons, of which the p orbital along the axis of Vzz holds 0.92 electrons, and the two across it 0.93 each on average. These counts move charge from anions to cations, so they compare only between sites with like neighbours, and to about 0.03 electron. In our tests an imbalance of under 0.2 electron followed the gradient poorly. In a few test crystals an s electron was worth about −19 mm/s of shift, and a p electron +1.", "The isomer shift is against InSb, from the density at the nucleus by a straight line that is fitted to the measured shifts of 16 sites. How well it ranks similar crystals hasn't been tested.", "The remaining notes are on the crystal's structure and ground state.", "The crystal's relaxation moved far from the starting structure.", "Another structure of this formula, one from Alexandria in space group R-3m, lies 9 meV per atom below the crystal."]}, "run_times": {"this_property": ["r²SCAN+rVV10 single point with electric field gradients (7 atoms, 2,000 k-points): 60 s on 4 vCPUs (Intel Xeon).", "r²SCAN+rVV10 single point with electric field gradients on a coarser k-mesh as a check (7 atoms, 1,024 k-points): 49 s on 4 vCPUs (Intel Xeon).", "r²SCAN+rVV10 single point (7 atoms, 196 k-points): 15 s on 4 vCPUs (AMD EPYC).", "Together these used 8.3 vCPU-minutes."]}}